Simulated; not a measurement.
{"conductor": "IrAl (CsCl type)", "boundary": "Σ25 (430)[001] symmetric tilt boundary", "disorientation_deg": 16.3, "series": ["The resistance of grain boundaries in IrAl (CsCl type): symmetric tilt about [001]", "The resistance of the Σ25 (430)[001] symmetric tilt boundary in cubic conductors"], "method": "Landauer transmission at zero bias between two semi-infinite perfect crystals, from plane-wave PAW DFT in our DFT code, in r²SCAN, PBEsol, LAK (the meta-GGA of Lebeda, Aschebrock and Kümmel) and PBEsol+SOC (with spin–orbit coupling), all on one structure. The junction's potential comes from a slab of 182 atoms, with about 15 Å or more of each crystal, k-points that span 38 Å or more, a Gaussian smearing of 0.1 eV and no search for lower electronic states. In r²SCAN, PBEsol and LAK the program then solved that slab again with Fermi–Dirac occupations at 300 K, on k-points that it chose for an error of 1% in the resistance (496 inequivalent ones in r²SCAN, where the table of runs counts the first run's). Each crystal's potential comes from a bulk run of its own. The plane waves fade out smoothly around 570 eV in r²SCAN, 330 eV in PBEsol, 570 eV in LAK and 330 eV in PBEsol+SOC. The conductance per area, G, is averaged over the electrons' energies at 300 K, with the atoms at rest, and is summed over 1,095 inequivalent k-points in r²SCAN, which the program refined. With G₁ and G₂ the perfect crystals' ballistic conductances, the specific resistance is 1/G − (1/G₁ + 1/G₂)/2, a formula that takes the arriving electrons' directions to be randomised. 1 fΩ m² is 10⁻¹⁵ Ω m². In PBEsol+SOC we left out the program's second self-consistent run, at 300 K and on refined k-points.", "structure_found_by": "The clean boundary is flat, ordered and at 0 K. 2,549 trials on interatomic potentials, ranked by the learned potential PET-MAD, proposed its forms, at the crystal's own composition. r²SCAN relaxed the best in a periodic bicrystal, whose boundaries are about 13 Å apart, and this is the lowest that ended soundly, or the simplest that ties with it. It was then set between two perfect crystals at r²SCAN's lattice, which were held at the offset of that bicrystal's grains, and r²SCAN relaxed the 25 Å between them again, in a slab with about 7 Å or more of each.", "tests": "On 15 ordered grain boundaries in 11 conductors, 25 Å of each crystal in the slab changed the resistance by at most 0.5%. Relaxing a region about 10 Å thicker around each of those boundaries changed its resistance by at most 2%. As a second code, SIESTA with TBtrans repeated 200 of our smaller ordered boundaries in PBEsol, on the same structures and by the same formula. Of those, 95 had a guest, and 183 were drawn at random. It gave no result on 2 more. Our DFT code's whole resistance differed from SIESTA's by a median 1.3%, and by at most 20%.", "lab_check": "We found no usable measurement of the resistance of a boundary or fault in such a compound. On elemental metals' clean boundaries this method missed its lab check, as in earlier studies, since real polycrystals resisted up to several times as much.", "doubts": ["Some of these results are doubtful; see the notes after them."], "results": {"r²SCAN": {"specific_resistance_fOhm_m2": 4.95, "conductance_per_fOhm_m2": 0.1224, "perfect_crystal's_ballistic_conductance_per_fOhm_m2": 0.31, "percent_of_channels_reflected": 60.5, "program's_estimate_of_the_k_sum's_error_in_the_conductance_percent": 0.7}, "PBEsol": {"specific_resistance_fOhm_m2": 4.24, "conductance_per_fOhm_m2": 0.1368, "perfect_crystal's_ballistic_conductance_per_fOhm_m2": 0.326, "percent_of_channels_reflected": 58.0, "program's_estimate_of_the_k_sum's_error_in_the_conductance_percent": 0.7}, "LAK": {"specific_resistance_fOhm_m2": 6.45, "conductance_per_fOhm_m2": 0.1, "perfect_crystal's_ballistic_conductance_per_fOhm_m2": 0.282, "percent_of_channels_reflected": 64.6, "program's_estimate_of_the_k_sum's_error_in_the_conductance_percent": 0.8}, "PBEsol+SOC": {"specific_resistance_fOhm_m2": 5.1, "conductance_per_fOhm_m2": 0.1197, "perfect_crystal's_ballistic_conductance_per_fOhm_m2": 0.307, "percent_of_channels_reflected": 61.0, "program's_estimate_of_the_k_sum's_error_in_the_conductance_percent": 0.9}}, "range_across_methods_as_percent_of_their_mean": 42.7, "resistivity_that_one_such_boundary_across_a_line_every_10_nm_would_add_uOhm_cm": {"r²SCAN": 49.5, "PBEsol": 42.4, "LAK": 64.5, "PBEsol+SOC": 51.0}, "copper_calculated_likewise": {"boundary": "Σ5 (210)[001] symmetric tilt boundary", "specific_resistance_fOhm_m2": {"r²SCAN": 0.142, "PBEsol": 0.14, "LAK": 0.146}, "this_boundary's_over_that": {"r²SCAN": 35, "PBEsol": 30, "LAK": 44}}, "the_boundary": {"about": "In r²SCAN, for the clean boundary in the periodic bicrystal. A bond joins unlike atoms within 3.24 Å. An atom is disturbed if its neighbours lie, as a root mean square, over a tenth of the shortest bond from their places in either grain. The grains are distorted even in their middles, so the bicrystal's two boundaries interact. ", "lattice_constants_A": [2.994, 2.994, 2.994], "energy_J_m2": 1.393, "excess_volume_A3_per_A2": 0.39, "repeat's_area_A2": 44.8, "the_boundary's_plane_is": "no mirror or glide plane", "disturbed_atoms_per_nm2": 31.2, "net_bonds_missing_per_nm2": 13.4, "shortest_distances_A": {"bicrystal": {"Al–Al": 2.5, "Al–Ir": 2.45, "Ir–Ir": 2.68}, "bulk": {"Al–Al": 2.99, "Al–Ir": 2.59, "Ir–Ir": 2.99}}}, "its_electrons": {"method": "r²SCAN", "percent_reflected_at_0.15_eV_below_the_Fermi_level_at_it_and_0.15_eV_above": [59, 61, 57]}, "structure": {"repeat_in_the_plane_A": [[2.9936, 0.0, 0.0], [0.0, 14.968, 0.0]], "lower_crystal": {"fills_the_heights_below_A": 0.418, "vectors_A": [[2.9936, 0.0, 0.0], [0.0, 14.968, 0.0], [0.0, 4.191, 0.5987]], "atoms_A": [["Ir", 0.006, 7.898, 4.46], ["Al", 1.503, 7.599, 6.555]]}, "atoms_between_A": [["Al", 1.503, 10.593, 0.552], ["Ir", 0.006, 12.694, 0.866], ["Al", 1.503, 14.798, 1.155], ["Ir", 0.006, 1.925, 1.473], ["Al", 1.503, 4.019, 1.762], ["Ir", 0.006, 6.109, 2.072], ["Al", 1.503, 8.203, 2.356], ["Ir", 0.006, 10.303, 2.645], ["Al", 1.503, 12.407, 2.942], ["Ir", 0.006, 14.509, 3.254], ["Al", 1.503, 1.636, 3.562], ["Ir", 0.006, 3.727, 3.867], ["Al", 1.503, 5.814, 4.182], ["Ir", 0.006, 7.908, 4.447], ["Al", 1.503, 10.01, 4.728], ["Ir", 0.006, 12.116, 5.012], ["Al", 1.503, 14.216, 5.358], ["Ir", 0.007, 1.352, 5.652], ["Al", 1.503, 3.447, 5.987], ["Ir", 0.006, 5.52, 6.272], ["Al", 1.502, 7.608, 6.559], ["Ir", 0.005, 9.722, 6.792], ["Al", 1.502, 11.836, 7.093], ["Ir", 0.006, 13.92, 7.425], ["Al", 1.504, 1.051, 7.747], ["Ir", 0.007, 3.164, 8.075], ["Al", 1.502, 5.232, 8.469], ["Ir", 0.005, 7.308, 8.62], ["Al", 1.501, 9.408, 8.888], ["Ir", 0.005, 11.539, 9.135], ["Al", 1.505, 13.671, 9.624], ["Ir", 0.01, 0.824, 9.809], ["Al", 1.504, 2.89, 10.232], ["Ir", 0.006, 4.892, 10.61], ["Al", 1.5, 6.976, 10.821], ["Ir", 0.003, 9.068, 10.909], ["Al", 1.5, 11.342, 11.166], ["Ir", 0.008, 13.429, 11.689], ["Al", 1.509, 0.684, 11.859], ["Al", 1.49, 4.342, 12.948], ["Ir", 0.0, 6.675, 12.99], ["Al", 1.497, 8.849, 13.003], ["Ir", 0.0, 10.915, 13.05], ["Ir", 2.971, 2.196, 13.651], ["Al", 1.486, 0.114, 14.297], ["Ir", 2.988, 13.097, 14.61], ["Al", 1.494, 11.04, 14.985], ["Ir", -0.003, 8.881, 15.118], ["Al", 1.493, 6.776, 15.149], ["Ir", 2.988, 4.714, 15.375], ["Al", 1.487, 2.621, 15.714], ["Ir", 2.986, 0.548, 16.319], ["Al", 1.49, 13.407, 16.595], ["Ir", 2.989, 11.272, 17.001], ["Al", 1.492, 9.148, 17.179], ["Ir", 2.988, 7.051, 17.379], ["Al", 1.491, 4.976, 17.53], ["Ir", 2.987, 2.936, 17.936], ["Al", 1.49, 0.838, 18.338], ["Ir", 2.987, 13.681, 18.704], ["Al", 1.491, 11.578, 19.02], ["Ir", 2.988, 9.449, 19.278], ["Al", 1.491, 7.348, 19.478], ["Ir", 2.988, 5.28, 19.758], ["Al", 1.49, 3.213, 20.043], ["Ir", 2.987, 1.125, 20.423], ["Al", 1.491, 13.985, 20.75], ["Ir", 2.988, 11.867, 21.078], ["Al", 1.491, 9.753, 21.342], ["Ir", 2.988, 7.657, 21.611], ["Al", 1.491, 5.572, 21.866], ["Ir", 2.987, 3.497, 22.185], ["Al", 1.49, 1.411, 22.509], ["Ir", 2.987, 14.278, 22.828], ["Al", 1.491, 12.17, 23.14], ["Ir", 2.988, 10.059, 23.422], ["Al", 1.491, 7.959, 23.709], ["Ir", 2.987, 5.873, 23.992], ["Al", 1.491, 3.79, 24.299], ["Ir", 2.987, 1.698, 24.597], ["Al", 1.491, 14.569, 24.922], ["Ir", 2.987, 12.464, 25.204]], "upper_crystal": {"fills_the_heights_above_A": 25.354, "vectors_A": [[-2.9936, 0.0, 0.0], [0.0, -14.968, 0.0], [0.0, -4.191, 0.5987]], "atoms_A": [["Ir", 2.987, 7.07, 17.421], ["Al", 1.491, 7.369, 19.516]]}}, "notes_on_the_results": {"doubts": ["Few or none of the search's random starts led straight to this form, so a lower one may well exist.", "In r²SCAN, PBEsol, LAK and PBEsol+SOC: a crystal's potential in the slab strays from its bulk's by over 0.15 eV somewhere, so the slab may be too short.", "In the transmission's longer slab r²SCAN leaves a force of 0.18 eV/Å on a relaxed atom."]}, "run_times": ["r²SCAN relaxation between two leads, in our DFT code (128 atoms): 26 s on one H200.", "r²SCAN transmission in our DFT code (182 atoms): 5,798 s on one H200.", "PBEsol transmission in our DFT code (182 atoms): 1,321 s on one H200.", "LAK transmission in our DFT code (182 atoms): 5,963 s on one H200.", "transmission in our DFT code, with no result as it passed its time limit: 7,204 s on one H200.", "PBEsol+SOC transmission in our DFT code, in which at least one calculation stopped for want of memory (182 atoms): 897 s on 32 vCPUs (AMD EPYC).", "PBEsol+SOC transmission in our DFT code (182 atoms): 1,393 s on one H200."]}